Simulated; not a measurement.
{"formula": "La4Rh3", "space_group": "I-43d", "property": "dilute substitutional solute", "of": {"solute": "Cu"}, "method": {"name": "r²SCAN supercell, relaxed in a fixed cell and corrected for its strain", "program": "dft", "known_error": "In pure non-magnetic metals, plain r²SCAN missed 22 measured heats of solution by 0.13 eV on average and up to 0.5, 32 changes of volume by 0.6 Å³ and up to 3.8, with transition metals' the worst, and 18 bindings with a vacancy by 0.07 eV and up to 0.2, and all three heats at saturation were 0.3 to 0.7 eV too high; no compound was checked."}, "notes": ["One atom of Cu took the place of one of Rh or La in a supercell of 56 atoms that repeats every 12.7 Å, and the atoms were relaxed in the fixed cell. Each of two unlike sites was calculated."], "structure": {"cell": {"a": 8.989}, "sites": [["La", "16c", 0.0535, 0.0535, 0.0535], ["Rh", "12a", 0.375, 0, 0.25]], "relaxed_in": "r²SCAN", "starting_structure": "a measured one from the Crystallography Open Database"}, "values": {"replaces": "Rh", "heat_of_solution_from_its_element_eV": -0.16, "chemical_potential_of_the_replaced_atom_for_that_heat_from_its_element_eV": -1.44, "heat_of_solution_at_saturation_eV": 0.03, "change_of_volume_Å3_per_solute_atom": 3.7}, "ground_state": {"method": "r²SCAN", "program": "dft", "energy_above_hull_meV_per_atom": 0, "magnetic_order": "none"}, "notes_on_the_results": {"notes": ["Its heat of solution on Rh is −0.16 eV, counted from fcc Cu (space group Fm-3m), so dissolving it gives off heat. That is for the growth of the host that favours the solute most, with a chemical potential, counted from the element at 0 K, of −1.44 eV for Rh, in equilibrium with solid La₅Rh₃ from Alexandria. The heat would be 1.37 eV on La, in the growth that favours each. So those differences needn't be site preferences. The Cu prefers the site of Rh to that of La by 1.60 eV where the host is grown poorest in Rh, and the site of Rh to that of La by 1.43 eV where it is poorest in La. At saturation the heat on Rh is 0.03 eV, with chemical potentials, counted from the elements at 0 K, of −0.19 eV for Cu and −1.44 eV for Rh, in equilibrium with solid La₅Rh₃ from Alexandria and solid LaCu₂ from the Materials Project. That heat depends on how stable solid La₅Rh₃ really is, for which only a predicted structure was used. With little or no cost even then, it may dissolve far beyond the dilute limit, or form a compound that isn't listed.", "With the Cu on Rh, relaxing moves the nearest atoms: 4 La by 0.11 Å outwards. The Cu stays on the site, and as nearest neighbours has 8 La at 2.96 to 3.43 Å. By the cell's stress and the host's bulk modulus, each atom of Cu would swell the crystal by 3.7 Å³, or 14% of a mean atom's volume. The Cu has next to no moment.", "On La the Cu would change the volume by −22.3 Å³, ends 0.81 Å off the site, and has 6 Rh at 2.67 to 2.85 Å and 4 La at 3.12 to 3.20 Å.", "No site between the atoms was calculated. Each cell was relaxed again after the Cu had been pushed 0.3 Å off its place, so that no symmetry could hold it. That gained no more than 0.02 eV. A lower form may still have been missed. Zero-point motion and the entropy of vibrations are left out."]}, "run_times": {"this_property": ["Choice of a supercell: 3 s on 16 vCPUs (AMD EPYC).", "r²SCAN single point, 3 runs (14 atoms, 500 k-points): 41 to 45 s each on 4 vCPUs (AMD EPYC), summing to 2.1 min.", "r²SCAN single point, 4 runs (56 atoms): from 66 s (16 k-points, spin-polarised) to 3.1 min (5×5×5 k-mesh) on 16 vCPUs (AMD EPYC), summing to 8.7 min.", "r²SCAN relaxation in a fixed cell, 6 runs (56 atoms, 16 k-points): from 45 s (4 steps) to 2.2 min (5 steps) on 16 vCPUs (AMD EPYC), summing to 8.3 min.", "Together these used 4.7 vCPU-hours.", "Its runs, timed or not, include those on the perfect crystal, but not any shared ones behind its elements' energies and its competing phases."]}}